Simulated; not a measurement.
{"material": "amorphous Sb₃₄Ge₅Se₅₆S₅", "nominal_atomic_percent": {"Ge": 5.0, "S": 5.0, "Sb": 34.0, "Se": 56.0}, "how_its_cells_were_made": "A learned potential (a NEP) cooled 6 melts of about 100 atoms (starting temperature 1200 K) at 0.7 K/ps, under 0.3 GPa, and another, PET-MAD, annealed them. VASP, in r²SCAN+rVV10 without spin, then relaxed each glass's atoms and volume at 0 K. The melts were cooled under a load, which was chosen to bring six trial glasses near their measured densities. So fast a quench leaves more disorder than a real glass has, and the composition may really crystallise or unmix.", "cell": "Number 1 of 6. One cell's values scatter about the glass's.", "atoms_in_the_cell": {"Ge": 5, "S": 5, "Sb": 34, "Se": 56}, "structure": {"method": "A learned potential's quench, last relaxed in r²SCAN+rVV10 by our DFT code.", "cubic_cell_side_angstrom": 14.491, "positions_angstrom": {"Ge": [[2.79, 7.79, 4.43], [0.52, 9.7, 7.23], [12.05, 5.55, 0.43], [12.08, 11.73, 11.82], [7.63, 7.23, 9.1]], "S": [[13.63, 12.87, 10.75], [10.72, 6.52, 5.69], [7.6, 0.85, 12.49], [7.59, 12.56, 7.82], [12.71, 4.05, 4.49]], "Sb": [[9.13, 2.34, 11.27], [14.18, 11.3, 1.61], [3.09, 2.78, 5.93], [3.53, 12.42, 9.74], [10.49, 4.87, 3.82], [14.24, 3.91, 12.25], [11.86, 6.09, 8.95], [9.05, 8.75, 3.63], [6.54, 10.37, 8.23], [7.33, 13.71, 10.06], [5.25, 5.16, 7.8], [11.14, 1.13, 4.5], [12.22, 0.23, 9.92], [5.24, 12.91, 13.33], [7.06, 6.53, 1.02], [8.51, 9.9, 12.62], [12.89, 11.13, 5.01], [1.41, 7.26, 10.06], [11.11, 9.01, 13.82], [5.16, 13.86, 6.57], [9.58, 13.67, 13.55], [0.81, 14.23, 3.68], [7.51, 1.52, 4.14], [5.49, 10.03, 4.62], [13.12, 6.58, 5.11], [3.81, 4.9, 2.94], [5.92, 5.99, 11.88], [2.83, 0.83, 0.35], [3.14, 2.73, 10.22], [6.49, 2.33, 0.52], [13.86, 2.72, 1.57], [13.59, 2.82, 7.51], [2.09, 10.45, 12.76], [8.76, 12.26, 3.63]], "Se": [[0.54, 11.89, 6.4], [12.7, 9.18, 6.75], [9.85, 12.42, 11.18], [2.26, 4.04, 8.12], [7.9, 11.75, 14.4], [2.92, 14.09, 12.55], [5.33, 7.58, 9.62], [14.02, 6.14, 7.6], [5.61, 3.72, 10.13], [11.33, 3.56, 8.68], [8.34, 5.96, 10.94], [10.66, 6.42, 13.23], [0.8, 9.79, 9.57], [11.37, 3.29, 0.83], [14.4, 5.43, 14.42], [8.68, 10.35, 5.61], [8.68, 1.15, 8.98], [0.59, 9.42, 0.11], [4.81, 6.52, 4.79], [5.49, 10.96, 10.65], [5.61, 2.81, 6.5], [0.32, 1.59, 13.85], [4.48, 6.48, 0.98], [6.6, 8.24, 13.57], [7.51, 4.51, 13.8], [8.8, 9.26, 9.1], [5.54, 12.6, 4.2], [7.71, 5.84, 7.19], [5.08, 14.14, 1.18], [1.47, 6.26, 3.21], [2.26, 8.12, 6.74], [11.74, 6.92, 2.31], [4.11, 10.78, 14.33], [2.55, 7.91, 12.32], [6.67, 3.66, 2.85], [1.93, 12.72, 1.87], [4.05, 3.06, 14.33], [6.81, 9.49, 2.44], [10.61, 10.55, 2.59], [2.61, 0.34, 6.48], [2.22, 4.63, 11.79], [4.9, 0.14, 9.43], [3.88, 11.69, 7.25], [2.26, 1.73, 2.85], [9.22, 2.8, 5.63], [11.43, 1.3, 12.19], [13.1, 0.25, 2.27], [12.78, 0.57, 6.57], [10.13, 13.44, 5.48], [13.5, 6.44, 11.07], [14.47, 1.55, 9.66], [3.22, 9.82, 3.37], [9.04, 0.62, 2.23], [11.88, 12.15, 14.11], [12.26, 9.43, 11.48], [14.24, 9.52, 3.5]]}}, "density": {"method": "The volume that VASP's r²SCAN+rVV10 gave after the learned potential's quench.", "known_error": "It was about 4% under the measured density in 32 chalcogenide glasses and films.", "g_per_cm3": 4.96}, "thermal_conductivity": {"method": "Calculated by the harmonic theory of Allen and Feldman, in r²SCAN+rVV10 without spin, by our plane-wave PAW DFT code. That relaxed the cell's atoms again at its volume, to 0.003 eV/Å, and found its force constants by perturbation theory, at 300 eV and Γ. They were interpolated to 4×4×4 wavevectors. The long-ranged forces of the Born charges are left out in this cell, where the filled and empty levels at that k-point, which may be a defect's, lie within 0.5 eV, and the levels there are smeared by 0.05 eV. A mode's diffusivity sums its couplings to the others by the heat flux, and we gave that sum's delta function a Gaussian's standard deviation of 0.36 meV, which is four spacings of the lower half of the modes. The modes have Bose–Einstein statistics, and the structure is frozen at every temperature. Anharmonicity, the long free paths of sound waves, any electrons' heat and a film's interfaces are left out.", "known_error": "It usually reads low, and it failed its check on changes. For about 35 chalcogenide glasses and films at room temperature, it gave a median of about 0.75 of the measured value, and 0.6 to 1.15 for eight in ten. Most bulk selenides read about 0.7, as did Ge₂Sb₂Te₅, the best-measured film, while one laboratory's films and two Te-rich glasses mostly read high. It followed the changes among bulk Ge–Ga–Se glasses, but among like tellurides it did worse than assuming none. Other temperatures are unchecked, and many such glasses soften or crystallise below 600 K.", "at_300_k_w_per_m_k": 0.158, "along_x_y_and_z_at_300_k_w_per_m_k": [0.13, 0.18, 0.164], "by_temperature_w_per_m_k": {"100 K": 0.143, "150 K": 0.151, "200 K": 0.155, "250 K": 0.157, "300 K": 0.158, "400 K": 0.159, "500 K": 0.159, "600 K": 0.16}}, "run_times": ["r²SCAN+rVV10 relaxation, perturbation theory and Allen–Feldman sums in our DFT code (100 atoms): 945 s on 16 vCPUs (AMD EPYC)."]}